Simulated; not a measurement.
{"material": "amorphous Sc₀.₆Al₀.₄O₀.₉₁N₀.₃₉ on 4H-SiC", "family": "amorphous insulators on GaN and silicon carbide", "design": {"channel": "4H-SiC", "host": "Sc", "guest": "Al", "share": 0.4, "nitrogen": 0.3}, "what": "one cell of amorphous Sc₀.₆Al₀.₄O₀.₉₁N₀.₃₉", "formula": "Al20Sc30N20O45", "method": "Quenched from the melt with the learned potential PET-MAD, which also gave the vibrations, and relaxed with its cell in r²SCAN (our DFT code). The gap with vibrations is from one snapshot, so its difference from the gap at rest is noisy. A gap is at Γ. It passes over one filled level for every 20 anions, and up to as many empty ones that are spread over fewer than ten atoms. Our DFT code is version 0.2.0, and VASP is version 6.6.1, in our patched build r10. PET-MAD gives forces in two ways, as the gradient of its energy and by a quicker direct prediction, which needn't agree with it. This cell was quenched with the gradient, and the glasses in the method's own check against measurements with the direct forces. The optical permittivity is from r²SCAN in VASP.", "check_against_measurements": {"summary": "Barriers for holes were compared with 18 photoemission values from three groups, mostly of simple oxides on GaN. A change of insulator within one group's values was 0.63 eV off, against 1.03 eV for predicting no change, but among the metal oxides alone it was hardly better than predicting no change. Barriers for electrons failed the same check (1.6 eV off, no better than no change), and oxynitrides, the interface's own dipole and the other properties are unchecked.", "properties": {"barrier for holes": {"bar": "missed, with an error in a change of 0.63 eV, where 0.5 was allowed and predicting no change gives 1.03", "least_change_taken_as_resolved": "0.65 eV"}}, "failed": {"barrier for electrons": "an error in a change of 1.63 eV, against a bar of 0.50 and 1.60 for predicting no change"}}, "known_limit": "Against 12 measured cases on GaN and SiC, ten of this method's conduction edges were within about 0.8 eV, as often high as low. MgO's was about 3 eV too low, and that of an oxide of Al and Ti 1.5 eV too high. So a change in the barrier for electrons between insulators was no better than predicting none.", "caveats": ["By our own rule, a cell is partly crystallised if its cations' strongest Bragg peak is over half a perfect crystal's. Glassy ones have 0.15 to 0.4 of it, and some lie between.", "The hybrid's gaps of these glasses can miss those of real films by about 2 eV either way. Silica's is 9.9 eV against a measured 8.9 (Afanas'ev and Stesmans, 2000), and MgO's barriers on GaN are 2.3 eV for holes and 0.1 for electrons, against a measured 1.2 and 2.8 (Supardan and colleagues, 2019)."], "quench_ps": 13.8, "partly_crystallised": false, "density_g_cm3": 3.348, "optical_permittivity_zz": 4.321, "gap_ev": {"r2scan": 3.347, "hse06": 4.229, "dielectric_dependent_pbe0": 4.819, "dielectric_dependent_pbe0_with_vibrations": 4.654}, "cations": {"Al": {"anions_around": 4.1, "median_bond_angstrom": 1.822}, "Sc": {"anions_around": 5.533, "median_bond_angstrom": 2.13}}, "largest_force_left_ev_angstrom": 0.024, "structure_from_learned_potential": {"lattice_angstrom": [[11.284, 0.0, 0.0], [0.0, 11.284, 0.0], [0.0, 0.0, 11.284]], "sites_fractional": [["Sc", 0.5527, 0.2571, 0.4394], ["Al", 0.2703, 0.9266, 0.5951], ["Al", 0.4129, 0.8335, 0.0947], ["Al", 0.6125, 0.2343, 0.0119], ["Sc", 0.7183, 0.9717, 0.124], ["O", 0.3657, 0.7976, 0.5747], ["O", 0.1094, 0.6126, 0.2047], ["N", 0.2787, 0.8202, 0.1969], ["Sc", 0.9563, 0.6934, 0.1423], ["Sc", 0.3851, 0.7968, 0.3591], ["O", 0.7587, 0.8209, 0.4469], ["N", 0.6492, 0.1739, 0.8618], ["Al", 0.1107, 0.3138, 0.4373], ["O", 0.6258, 0.129, 0.1295], ["O", 0.8291, 0.1885, 0.5185], ["O", 0.8202, 0.3047, 0.7537], ["O", 0.5193, 0.442, 0.469], ["O", 0.5407, 0.7046, 0.3316], ["O", 0.1654, 0.6373, 0.671], ["Al", 0.4531, 0.1108, 0.6646], ["O", 0.6519, 0.0689, 0.3765], ["Sc", 0.0873, 0.472, 0.6364], ["Al", 0.2896, 0.6563, 0.5777], ["Al", 0.7203, 0.0689, 0.5163], ["Sc", 0.2809, 0.0909, 0.3931], ["Sc", 0.0512, 0.6679, 0.8237], ["Sc", 0.8344, 0.4915, 0.7504], ["N", 0.7956, 0.8014, 0.1842], ["O", 0.3764, 0.1223, 0.8104], ["Al", 0.8541, 0.3122, 0.4216], ["O", 0.1938, 0.3756, 0.3075], ["Sc", 0.6729, 0.9859, 0.8021], ["Sc", 0.6285, 0.7198, 0.1647], ["O", 0.2865, 0.4643, 0.07], ["O", 0.2402, 0.9302, 0.7519], ["N", 0.9707, 0.7566, 0.9641], ["N", 0.896, 0.6395, 0.6516], ["Sc", 0.7846, 0.7963, 0.6318], ["N", 0.1765, 0.8977, 0.4629], ["Sc", 0.3518, 0.3064, 0.18], ["O", 0.3371, 0.0676, 0.5679], ["Sc", 0.8922, 0.1275, 0.677], ["N", 0.4184, 0.2038, 0.325], ["Al", 0.0581, 0.0072, 0.4957], ["Sc", 0.6184, 0.4756, 0.3147], ["N", 0.7023, 0.3229, 0.3473], ["O", 0.2713, 0.6454, 0.4188], ["O", 0.9195, 0.1132, 0.8584], ["N", 0.3894, 0.5412, 0.6363], ["Sc", 0.7914, 0.7637, 0.9407], ["Sc", 0.7843, 0.2272, 0.1966], ["O", 0.6012, 0.1526, 0.5892], ["O", 0.4098, 0.962, 0.3648], ["O", 0.4956, 0.5119, 0.8958], ["O", 0.3727, 0.9188, 0.9781], ["O", 0.0363, 0.0308, 0.6501], ["Al", 0.4958, 0.8022, 0.6706], ["Sc", 0.1069, 0.0481, 0.8188], ["O", 0.0444, 0.8671, 0.1916], ["O", 0.1503, 0.2091, 0.8736], ["N", 0.7655, 0.3129, 0.0277], ["O", 0.4494, 0.721, 0.7967], ["O", 0.1918, 0.6125, 0.922], ["N", 0.9444, 0.2815, 0.2866], ["N", 0.2838, 0.3904, 0.8139], ["Sc", 0.8968, 0.5894, 0.4737], ["Sc", 0.9512, 0.9518, 0.0357], ["O", 0.4986, 0.3231, 0.0639], ["Al", 0.5469, 0.5401, 0.5937], ["Sc", 0.2455, 0.6358, 0.096], ["Al", 0.1794, 0.9387, 0.1359], ["N", 0.9701, 0.4175, 0.4948], ["O", 0.4361, 0.4589, 0.2545], ["O", 0.7712, 0.9407, 0.9601], ["Sc", 0.3276, 0.4665, 0.4024], ["O", 0.9063, 0.5189, 0.1226], ["O", 0.6509, 0.4744, 0.6958], ["Al", 0.1538, 0.1631, 0.043], ["Sc", 0.5183, 0.0574, 0.2671], ["Al", 0.3078, 0.2405, 0.8786], ["Sc", 0.6023, 0.6348, 0.8378], ["O", 0.6543, 0.5302, 0.1394], ["N", 0.6007, 0.7003, 0.5927], ["O", 0.7082, 0.7933, 0.7881], ["Sc", 0.3462, 0.573, 0.8215], ["O", 0.1784, 0.0873, 0.2031], ["N", 0.219, 0.3849, 0.5443], ["N", 0.8702, 0.0658, 0.1572], ["O", 0.629, 0.7201, 0.9923], ["O", 0.453, 0.2804, 0.6556], ["O", 0.3045, 0.2097, 0.0343], ["N", 0.1181, 0.0057, 0.9968], ["Al", 0.7764, 0.4755, 0.0459], ["Al", 0.6498, 0.7113, 0.4409], ["Al", 0.8666, 0.847, 0.3329], ["Sc", 0.0076, 0.1083, 0.2806], ["N", 0.1095, 0.1513, 0.4368], ["O", 0.0846, 0.3076, 0.0696], ["O", 0.774, 0.5571, 0.9054], ["O", 0.9607, 0.7183, 0.3612], ["N", 0.7755, 0.9882, 0.6487], ["N", 0.5032, 0.9554, 0.7273], ["O", 0.9374, 0.9743, 0.3965], ["Al", 0.8116, 0.2242, 0.8953], ["Al", 0.3355, 0.3838, 0.6579], ["O", 0.7317, 0.5804, 0.409], ["O", 0.5443, 0.8907, 0.164], ["Al", 0.3756, 0.9628, 0.8339], ["Sc", 0.1316, 0.7687, 0.3309], ["Sc", 0.0399, 0.4129, 0.2021], ["Sc", 0.1488, 0.4167, 0.9317], ["Sc", 0.6313, 0.2889, 0.7198], ["Sc", 0.4775, 0.4993, 0.0703], ["O", 0.0178, 0.4825, 0.8109], ["O", 0.4263, 0.6752, 0.0914]]}, "structure_after_r2scan": {"lattice_angstrom": [[11.513, 0.049, -0.271], [0.049, 10.985, 0.004], [-0.271, 0.004, 11.334]], "sites_fractional": [["Sc", 0.5671, 0.254, 0.4315], ["Al", 0.273, 0.913, 0.5831], ["Al", 0.4088, 0.8378, 0.098], ["Al", 0.6084, 0.2322, 0.0206], ["Sc", 0.7258, 0.9735, 0.1293], ["O", 0.373, 0.7897, 0.5592], ["O", 0.1092, 0.6141, 0.1913], ["N", 0.278, 0.8249, 0.1925], ["Sc", 0.9572, 0.7057, 0.1372], ["Sc", 0.3956, 0.781, 0.3494], ["O", 0.7746, 0.8131, 0.4557], ["N", 0.6411, 0.1752, 0.8705], ["Al", 0.1127, 0.3151, 0.4314], ["O", 0.6294, 0.1305, 0.1439], ["O", 0.8554, 0.1862, 0.5265], ["O", 0.8153, 0.3068, 0.7661], ["O", 0.5267, 0.4371, 0.4714], ["O", 0.5553, 0.693, 0.3297], ["O", 0.1761, 0.6271, 0.6632], ["Al", 0.421, 0.1054, 0.6829], ["O", 0.6512, 0.0677, 0.3926], ["Sc", 0.1077, 0.4534, 0.6493], ["Al", 0.2929, 0.6471, 0.5669], ["Al", 0.7336, 0.0841, 0.5265], ["Sc", 0.2815, 0.086, 0.3858], ["Sc", 0.0402, 0.6778, 0.8149], ["Sc", 0.8361, 0.4949, 0.7591], ["N", 0.7941, 0.8002, 0.1937], ["O", 0.3257, 0.1091, 0.8024], ["Al", 0.8663, 0.314, 0.4289], ["O", 0.1928, 0.3764, 0.3024], ["Sc", 0.6693, 0.9937, 0.8044], ["Sc", 0.6285, 0.7215, 0.1637], ["O", 0.2861, 0.4671, 0.0672], ["O", 0.2508, 0.8933, 0.738], ["N", 0.9601, 0.7654, 0.9558], ["N", 0.8982, 0.6537, 0.6685], ["Sc", 0.7813, 0.8019, 0.6404], ["N", 0.1686, 0.8923, 0.4619], ["Sc", 0.3509, 0.3013, 0.1725], ["O", 0.331, 0.0606, 0.5633], ["Sc", 0.9034, 0.1298, 0.6969], ["N", 0.4175, 0.199, 0.3219], ["Al", 0.0593, 0.0116, 0.5], ["Sc", 0.6226, 0.4789, 0.3187], ["N", 0.7134, 0.3231, 0.3507], ["O", 0.2783, 0.6374, 0.408], ["O", 0.8988, 0.1101, 0.8766], ["N", 0.3997, 0.5408, 0.6384], ["Sc", 0.782, 0.7605, 0.9377], ["Sc", 0.7911, 0.2344, 0.2001], ["O", 0.6305, 0.189, 0.5872], ["O", 0.4135, 0.9502, 0.368], ["O", 0.4765, 0.5201, 0.8964], ["O", 0.3719, 0.909, 0.9699], ["O", 0.0463, 0.033, 0.6584], ["Al", 0.5033, 0.8063, 0.6551], ["Sc", 0.1558, 0.0359, 0.81], ["O", 0.0463, 0.8703, 0.1939], ["O", 0.1311, 0.2169, 0.8644], ["N", 0.7561, 0.317, 0.0348], ["O", 0.4433, 0.7406, 0.7888], ["O", 0.1897, 0.6248, 0.9172], ["N", 0.9515, 0.2881, 0.2928], ["N", 0.2634, 0.3985, 0.7973], ["Sc", 0.9081, 0.5969, 0.4889], ["Sc", 0.9409, 0.9757, 0.0013], ["O", 0.4904, 0.3171, 0.0613], ["Al", 0.5501, 0.5416, 0.5919], ["Sc", 0.2442, 0.6423, 0.0925], ["Al", 0.1704, 0.9403, 0.1308], ["N", 0.9806, 0.4204, 0.507], ["O", 0.44, 0.453, 0.2531], ["O", 0.7564, 0.9398, 0.9633], ["Sc", 0.3314, 0.4521, 0.3947], ["O", 0.8996, 0.5281, 0.1251], ["O", 0.6482, 0.4823, 0.706], ["Al", 0.1421, 0.1689, 0.0318], ["Sc", 0.5215, 0.0491, 0.2753], ["Al", 0.2868, 0.2452, 0.8672], ["Sc", 0.5934, 0.6294, 0.8389], ["O", 0.6506, 0.5289, 0.1431], ["N", 0.6038, 0.7036, 0.5852], ["O", 0.6923, 0.7935, 0.7866], ["Sc", 0.3317, 0.583, 0.8122], ["O", 0.1751, 0.0932, 0.1948], ["N", 0.23, 0.3812, 0.5372], ["N", 0.8742, 0.0726, 0.1463], ["O", 0.6233, 0.7175, 0.9914], ["O", 0.4474, 0.267, 0.6816], ["O", 0.2889, 0.2193, 0.0218], ["N", 0.117, 0.0053, 0.9859], ["Al", 0.7698, 0.4811, 0.0525], ["Al", 0.6634, 0.7071, 0.4416], ["Al", 0.872, 0.842, 0.341], ["Sc", 0.012, 0.1032, 0.2761], ["N", 0.1166, 0.1487, 0.4319], ["O", 0.0746, 0.3158, 0.0636], ["O", 0.7659, 0.5579, 0.9092], ["O", 0.9707, 0.7131, 0.3645], ["N", 0.7785, 0.9954, 0.6608], ["N", 0.5003, 0.9613, 0.7241], ["O", 0.939, 0.9767, 0.3968], ["Al", 0.7985, 0.2278, 0.9052], ["Al", 0.3423, 0.3832, 0.6563], ["O", 0.7446, 0.5721, 0.4227], ["O", 0.5417, 0.8925, 0.1664], ["Al", 0.3883, 0.8956, 0.8235], ["Sc", 0.1351, 0.7675, 0.3288], ["Sc", 0.0377, 0.4207, 0.1991], ["Sc", 0.1449, 0.4241, 0.9336], ["Sc", 0.6253, 0.2938, 0.7275], ["Sc", 0.4725, 0.4988, 0.0724], ["O", 0.0153, 0.4884, 0.8155], ["O", 0.4267, 0.6767, 0.103]]}, "run_times": ["r²SCAN and HSE06 on the channel's crystal in our DFT code (8 atoms): 8 s on 16 vCPUs (Intel Xeon).", "melt and quench of the insulator on the channel with PET-MAD, 10 runs (289 atoms): 1,029 to 3,092 s each on 16 vCPUs (AMD EPYC, Intel Xeon).", "r²SCAN relaxation of the stack in our DFT code, 10 runs (385 atoms): 173 to 408 s each on 16 vCPUs (AMD EPYC, Intel Xeon).", "melt, quench and vibrations of the glass with PET-MAD, on its energy's gradient, 6 runs (115 atoms): 3,860 to 3,958 s each on 4 vCPUs (AMD EPYC).", "r²SCAN relaxation of the glass in our DFT code, 6 runs (115 atoms): 94 to 267 s each on 16 vCPUs (AMD EPYC).", "levels of the glass in our DFT code, once with HSE06 and twice with dielectric-dependent PBE0, 6 runs (115 atoms): 225 to 533 s each on 16 vCPUs (AMD EPYC)."]}